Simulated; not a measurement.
{"formula": "Ba2Pt4Zn3In", "space_group": "P-4m2", "property": "optical response and colour of a metal", "method": {"name": "r²SCAN", "program": "dft", "known_error": "In our tests on 21 metals, its reflectance near 633 nm missed the measured one by 4 percentage points in the median, but by 19 to 28 in copper, TiN and AuAl₂, and in an earlier test by 38 in VN."}, "notes": ["The spectrum is that of independent particles, without local fields or spin–orbit coupling. The free electrons' damping isn't calculated, but taken as 0.1 eV. The transitions between bands are smeared by 0.1 eV, and their lifetimes, which would smooth peaks and dips, are left out.", "A reflectance is a flat surface's at normal incidence, and the colour is that of its mirror reflection in daylight. They and ε are means over polarisations. The film is free-standing and has that mean ε, and the sunlight is AM1.5G. The sphere is far smaller than the wavelength, and a value for a range is a mean over photon energy. The dip is the lowest clear local minimum from 390 to 750 nm, and its place is only rough.", "The lowest plasmon is taken as the first energy at which ε₁ rises through zero with an ε₂ under 2, or under 5 if that zero is sharp. The strongest peak of energy loss can lie far higher. Over 8 eV ε₁ often grazes zero, so the plasmon can be many eV wide, and another zero could have counted. Its energy hasn't been tested against measurement."], "values": {"unscreened_plasma_energy_of_free_electrons_eV": 4.08, "least_unscreened_plasma_energy_over_polarisations_eV": 2.91, "polarisation_of_plasmon_and_onset": "across c", "lowest_plasmon_eV": 10.53, "interband_onset_eV": null, "reflectance_percent": {"450 nm": 43, "550 nm": 58, "633 nm": 62, "650 nm": 62}, "permittivity_at_633_nm": {"ε1": -8.0, "ε2": 15}, "dip_in_reflectance": {"wavelength_nm": 470, "reflectance_percent": 42}, "interband_ε2": {"0.5 eV": 52, "0.75 eV": 31, "1 eV": 30, "1.25 eV": 31, "1.5 eV": 28, "2 eV": 14, "3 eV": 11, "5 eV": 4.5}, "plasmonic_quality_−ε1/ε2_at_633_nm": 0.53, "colour_CIELAB": {"L*": 80, "a*": 2, "b*": 13, "C*": 14}, "sunlight_absorbed_by_an_opaque_piece_percent": 39, "daylight_through_a_10_nm_film_percent": 36, "width_of_hyperbolic_range_eV": 0.0, "absorption_of_a_small_sphere_in_water_um2_per_um3": {"400 to 700 nm": 23, "700 to 1350 nm": 5.4}, "mean_interband_ε2_from_800_to_2500_nm": 33}, "structure": {"cell": {"a": 4.443, "c": 10.865}, "sites": [["Ba", "2g", 0, 0.5, 0.236], ["Pt", "1a", 0, 0, 0], ["Pt", "1b", 0.5, 0.5, 0], ["Pt", "2g", 0, 0.5, 0.6394], ["Zn", "1c", 0.5, 0.5, 0.5], ["Zn", "2g", 0, 0.5, 0.8794], ["In", "1d", 0, 0, 0.5]], "relaxed_in": "r²SCAN", "starting_structure": "a calculated one from the Alexandria database"}, "ground_state": {"method": "r²SCAN", "program": "dft", "energy_above_hull_meV_per_atom": 48, "magnetic_order": "none"}, "notes_on_the_results": {"notes": ["The free electrons' plasma energy is 4.08 eV (4.6 across c and 2.9 along c). The plasmon is given for light polarised across c, where the crystal conducts best. That polarisation's ε₁ first rises through zero at 2.60 eV, but with an ε₂ of 10 that is too damped to count as a plasmon. The lowest zero that is sharp, or has little loss, is the plasmon at 10.53 eV.", "Up to 8 eV, the mean ε₂ of the transitions between bands has a local peak of 12 at 2.9 eV. For light polarised across c, the ε₂ of the transitions between bands is already over 1 at 0.3 eV, the lowest energy that is looked at, so no onset is given. A clear window, in which it stays under 1 just above the plasmon, is looked for only where the plasmon lies under 5 eV.", "At 633 nm, by axis, ε is −5.6 + 16i across c and −13 + 13i along c. Depending on the polarisation, it reflects 58% across c and 71% along c, a contrast of 13 points.", "Between 0.5 and 5 eV, a small sphere of it in water absorbs with its most prominent peak at 2.47 eV, where its cross-section for each volume is 31 μm² per μm³ and ε is −3.3 + 6.3i for the polarisation that absorbs most. By 5 eV that cross-section has risen further, to 103. The sphere's plasmon needs ε₁ near −3.5 and a small ε₂.", "From 3.21 eV to 4.51 eV, ε₁ is negative for one polarisation and positive for another, and that is the widest of several such stretches. But to count as hyperbolic it has to be larger in size than ε₂ in both, and no such range is 0.05 eV wide. Within that stretch it comes nearest at 4.08 eV, where ε is −2.9 + 6.6i across c and 1.5 + 7.3i along c."]}, "run_times": {"this_property": ["r²SCAN single point with independent-particle optics (10 atoms, 294 k-points, 147-point k-mesh for the optics, 165 bands, k·p interpolation between the k-points): 98 s on 4 vCPUs (AMD EPYC)."]}}